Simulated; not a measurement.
{"series": "Wet etching by H₂O₂, as an oxidant, with 3 further water molecules: SiF₃ bound to a substituted Si", "what_changes": "the group that leaves", "about": "These values are gathered from the members' own records, and the series may have further members that aren't given here. A pair of members is compared in the methods that have both. The methods disagree on it if two put it in opposite orders, each by more than any stated margin, and it's otherwise too close to tell if one is within that margin. Signs are counted likewise. A percentage is null where the mean size is within the margin. Agreement between methods doesn't show that they're right.", "quantities": [{"quantity": "the free-energy barrier at 25 °C, in kJ/mol, as the largest rise from the separate reactants, their complex or an intermediate", "methods_and_checks": ["Each cluster is a free molecule, whose name gives the bond that breaks after a dash, or as atoms 1 and 2 of its SMILES, and one step's rate isn't a film's etch rate. The functionals' values are def2-TZVPD single points by PySCF 2.15.1, in SMD water unless another continuum is named, on B3LYP-D4's structures, which a learned potential proposed, and with B3LYP-D4's vibrations. Any CCSD(T) is Psi4 1.11's DLPNO, with MP2's correction to the basis limit and ωB97M-V's solvation. The separate reactants are the cluster alone, and the etchant with its waters, each at 1 mol/L but for water, which is pure. Every method's barrier is along the path whose top is the lowest found by ωB97M-V, though it may start from a minimum beside that path, and every method's highest free energy is on that same path, which needn't be the lowest by the other methods. These calculations missed their check against measurements. ωB97M-V's barriers are 13 kJ/mol (17%) off on average for molecules in water, and order 49 of 53 clearly different pairs rightly, but its differences are about as far off as the measured ones are large. Against films' etch rates it's 27 kJ/mol (30%) off for Si, Ge and their compounds, and 44 (54%) too low for metals' oxides. It orders only 24 of 35 clear pairs of films rightly, and wrongly makes nitride faster than silica in dilute HF, and Ge slower than Si in H₂O₂.", "In our oxidations by peroxides, ωB97M-V is on average 14 kJ/mol (about 12% of the barrier) above CCSD(T) at 100 highest saddles whose O–O is over 1.7 Å, by up to 49, but on average level with it at 292 shorter ones. So a barrier with a long O–O is probably too high, and its choice between two mechanisms with unlike O–O lengths is unreliable.", "The products' complex is the lowest oxidised form that was found, which may lie further steps beyond the last saddle."], "members": [{"member": "SiF₃–SiH₃", "note": "Oxidation in several steps.", "ωB97M-V": 63.0, "PBE0-D3(BJ)": 47.7, "r²SCAN-D4": 27.5, "LC-ωPBE-D3(BJ)": 80.8, "CCSD(T)": 65.4, "ωB97M-V in C-PCM": 73.1}, {"member": "SiF₃–SiH₂OH", "note": "Oxidation in several steps.", "ωB97M-V": 50.9, "PBE0-D3(BJ)": 33.3, "r²SCAN-D4": 23.6, "LC-ωPBE-D3(BJ)": 68.2, "CCSD(T)": 51.8, "ωB97M-V in C-PCM": 55.3}, {"member": "SiF₃–SiH₂F", "note": "Oxidation in several steps.", "ωB97M-V": 39.2, "PBE0-D3(BJ)": 26.6, "r²SCAN-D4": 16.7, "LC-ωPBE-D3(BJ)": 59.5, "CCSD(T)": 44.1, "ωB97M-V in C-PCM": 47.2}, {"member": "SiF₃–SiF₃", "note": "Oxidation in several steps.", "ωB97M-V": 26.6, "PBE0-D3(BJ)": 27.3, "r²SCAN-D4": 19.3, "LC-ωPBE-D3(BJ)": 52.2}, {"member": "SiF₃–SiH₂CH₃", "note": "Oxidation in several steps.", "ωB97M-V": 71.1, "PBE0-D3(BJ)": 57.5, "r²SCAN-D4": 25.5, "LC-ωPBE-D3(BJ)": 86.9, "CCSD(T)": 74.8, "ωB97M-V in C-PCM": 83.1}, {"member": "SiF₃–SiH₂BH₃⁻", "note": "Oxidation in several steps.", "ωB97M-V": 91.2, "PBE0-D3(BJ)": 74.1, "r²SCAN-D4": 47.9, "LC-ωPBE-D3(BJ)": 107.5, "CCSD(T)": 92.0, "ωB97M-V in C-PCM": 99.7}, {"member": "SiF₃–SiH₂PH₂", "note": "Oxidation in several steps.", "ωB97M-V": 60.4, "PBE0-D3(BJ)": 41.9, "r²SCAN-D4": 31.6, "LC-ωPBE-D3(BJ)": 74.6, "CCSD(T)": 60.4, "ωB97M-V in C-PCM": 66.7}]}, {"quantity": "the path's highest free energy above the separate reactants at 25 °C, in kJ/mol", "methods_and_checks": ["Each cluster is a free molecule, whose name gives the bond that breaks after a dash, or as atoms 1 and 2 of its SMILES, and one step's rate isn't a film's etch rate. The functionals' values are def2-TZVPD single points by PySCF 2.15.1, in SMD water unless another continuum is named, on B3LYP-D4's structures, which a learned potential proposed, and with B3LYP-D4's vibrations. Any CCSD(T) is Psi4 1.11's DLPNO, with MP2's correction to the basis limit and ωB97M-V's solvation. The separate reactants are the cluster alone, and the etchant with its waters, each at 1 mol/L but for water, which is pure. Every method's barrier is along the path whose top is the lowest found by ωB97M-V, though it may start from a minimum beside that path, and every method's highest free energy is on that same path, which needn't be the lowest by the other methods. These calculations missed their check against measurements. ωB97M-V's barriers are 13 kJ/mol (17%) off on average for molecules in water, and order 49 of 53 clearly different pairs rightly, but its differences are about as far off as the measured ones are large. Against films' etch rates it's 27 kJ/mol (30%) off for Si, Ge and their compounds, and 44 (54%) too low for metals' oxides. It orders only 24 of 35 clear pairs of films rightly, and wrongly makes nitride faster than silica in dilute HF, and Ge slower than Si in H₂O₂.", "In our oxidations by peroxides, ωB97M-V is on average 14 kJ/mol (about 12% of the barrier) above CCSD(T) at 100 highest saddles whose O–O is over 1.7 Å, by up to 49, but on average level with it at 292 shorter ones. So a barrier with a long O–O is probably too high, and its choice between two mechanisms with unlike O–O lengths is unreliable.", "The products' complex is the lowest oxidised form that was found, which may lie further steps beyond the last saddle."], "members": [{"member": "SiF₃–SiH₃", "ωB97M-V": 63.0, "PBE0-D3(BJ)": 47.7, "r²SCAN-D4": 27.5, "LC-ωPBE-D3(BJ)": 80.8, "CCSD(T)": 65.4, "ωB97M-V in C-PCM": 73.1}, {"member": "SiF₃–SiH₂OH", "ωB97M-V": 50.9, "PBE0-D3(BJ)": 33.3, "r²SCAN-D4": 23.6, "LC-ωPBE-D3(BJ)": 68.2, "CCSD(T)": 51.8, "ωB97M-V in C-PCM": 55.3}, {"member": "SiF₃–SiH₂F", "ωB97M-V": 39.2, "PBE0-D3(BJ)": 26.6, "r²SCAN-D4": 16.7, "LC-ωPBE-D3(BJ)": 59.5, "CCSD(T)": 44.1, "ωB97M-V in C-PCM": 47.2}, {"member": "SiF₃–SiF₃", "ωB97M-V": 9.7, "PBE0-D3(BJ)": 13.0, "r²SCAN-D4": 4.9, "LC-ωPBE-D3(BJ)": 33.0}, {"member": "SiF₃–SiH₂CH₃", "ωB97M-V": 71.1, "PBE0-D3(BJ)": 57.5, "r²SCAN-D4": 25.5, "LC-ωPBE-D3(BJ)": 86.9, "CCSD(T)": 74.8, "ωB97M-V in C-PCM": 83.1}, {"member": "SiF₃–SiH₂BH₃⁻", "ωB97M-V": 91.2, "PBE0-D3(BJ)": 74.1, "r²SCAN-D4": 47.9, "LC-ωPBE-D3(BJ)": 107.5, "CCSD(T)": 92.0, "ωB97M-V in C-PCM": 99.7}, {"member": "SiF₃–SiH₂PH₂", "ωB97M-V": 60.4, "PBE0-D3(BJ)": 41.9, "r²SCAN-D4": 31.6, "LC-ωPBE-D3(BJ)": 74.6, "CCSD(T)": 60.4, "ωB97M-V in C-PCM": 66.7}]}, {"quantity": "the free energy of the whole reaction with the neutral reagent, between separate molecules with no explicit water at 25 °C, in kJ/mol", "methods_and_checks": ["Each cluster is a free molecule, whose name gives the bond that breaks after a dash, or as atoms 1 and 2 of its SMILES, and one step's rate isn't a film's etch rate. The functionals' values are def2-TZVPD single points by PySCF 2.15.1, in SMD water unless another continuum is named, on B3LYP-D4's structures, which a learned potential proposed, and with B3LYP-D4's vibrations. Any CCSD(T) is Psi4 1.11's DLPNO, with MP2's correction to the basis limit and ωB97M-V's solvation. The separate reactants are the cluster alone, and the etchant with its waters, each at 1 mol/L but for water, which is pure.", "Against eight measured equilibria, ωB97M-V's net reactions are 28 kJ/mol (109%) too favourable for the four in which HF replaces a borate's OH, and 6 (47%) off on average for the rest."], "members": [{"member": "SiF₃–SiH₃", "ωB97M-V": -533.8, "PBE0-D3(BJ)": -510.5, "r²SCAN-D4": -526.3, "LC-ωPBE-D3(BJ)": -523.2, "CCSD(T)": -548.0, "ωB97M-V in C-PCM": -536.7}, {"member": "SiF₃–SiH₂OH", "ωB97M-V": -571.3, "PBE0-D3(BJ)": -547.7, "r²SCAN-D4": -565.0, "LC-ωPBE-D3(BJ)": -559.6, "CCSD(T)": -585.9, "ωB97M-V in C-PCM": -574.1}, {"member": "SiF₃–SiH₂F", "ωB97M-V": -575.2, "PBE0-D3(BJ)": -551.9, "r²SCAN-D4": -569.2, "LC-ωPBE-D3(BJ)": -563.3, "CCSD(T)": -589.9, "ωB97M-V in C-PCM": -578.0}, {"member": "SiF₃–SiF₃", "ωB97M-V": -582.6, "PBE0-D3(BJ)": -561.0, "r²SCAN-D4": -578.5, "LC-ωPBE-D3(BJ)": -570.4, "CCSD(T)": -600.0, "ωB97M-V in C-PCM": -585.2}, {"member": "SiF₃–SiH₂CH₃", "ωB97M-V": -545.6, "PBE0-D3(BJ)": -521.9, "r²SCAN-D4": -539.0, "LC-ωPBE-D3(BJ)": -534.7, "CCSD(T)": -559.4, "ωB97M-V in C-PCM": -548.1}, {"member": "SiF₃–SiH₂BH₃⁻", "ωB97M-V": -524.7, "PBE0-D3(BJ)": -501.2, "r²SCAN-D4": -518.1, "LC-ωPBE-D3(BJ)": -515.6, "CCSD(T)": -538.8, "ωB97M-V in C-PCM": -526.0}, {"member": "SiF₃–SiH₂PH₂", "ωB97M-V": -536.4, "PBE0-D3(BJ)": -512.5, "r²SCAN-D4": -528.7, "LC-ωPBE-D3(BJ)": -526.0, "CCSD(T)": -549.3, "ωB97M-V in C-PCM": -538.8}], "agreement": {"margin": 4.0, "all methods": {"on_each_member's_sign": {"agree": 7, "disagree": 0}, "on_each_pair's_order": {"agree": 19, "disagree": 0, "too_close_to_tell": 2}}, "PBE0-D3(BJ) against ωB97M-V": {"on_each_member's_sign": {"agree": 7, "disagree": 0}, "on_each_pair's_order": {"agree": 19, "disagree": 0, "too_close_to_tell": 2}, "mean_difference": 23.3, "mean_absolute_difference_as_percent_of_the_mean_size": 4.2, "mean_absolute_difference_in_changes_between_members_as_percent_of_their_mean_size": 2.7}, "r²SCAN-D4 against ωB97M-V": {"on_each_member's_sign": {"agree": 7, "disagree": 0}, "on_each_pair's_order": {"agree": 19, "disagree": 0, "too_close_to_tell": 2}, "mean_difference": 6.4, "mean_absolute_difference_as_percent_of_the_mean_size": 1.2, "mean_absolute_difference_in_changes_between_members_as_percent_of_their_mean_size": 4.8}, "LC-ωPBE-D3(BJ) against ωB97M-V": {"on_each_member's_sign": {"agree": 7, "disagree": 0}, "on_each_pair's_order": {"agree": 19, "disagree": 0, "too_close_to_tell": 2}, "mean_difference": 11.0, "mean_absolute_difference_as_percent_of_the_mean_size": 2.0, "mean_absolute_difference_in_changes_between_members_as_percent_of_their_mean_size": 4.6}, "CCSD(T) against ωB97M-V": {"on_each_member's_sign": {"agree": 7, "disagree": 0}, "on_each_pair's_order": {"agree": 19, "disagree": 0, "too_close_to_tell": 2}, "mean_difference": -14.5, "mean_absolute_difference_as_percent_of_the_mean_size": 2.6, "mean_absolute_difference_in_changes_between_members_as_percent_of_their_mean_size": 5.4}, "ωB97M-V in C-PCM against ωB97M-V": {"on_each_member's_sign": {"agree": 7, "disagree": 0}, "on_each_pair's_order": {"agree": 19, "disagree": 0, "too_close_to_tell": 2}, "mean_difference": -2.47, "mean_absolute_difference_as_percent_of_the_mean_size": 0.4, "mean_absolute_difference_in_changes_between_members_as_percent_of_their_mean_size": 2.0}}}]}